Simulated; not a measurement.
{"formula": "SrMgSbF", "space_group": "P4/nmm", "property": "point defect", "of": {"defect": "C on Sb's site"}, "method": {"name": "HSE06 supercell at one k-point, with the atoms held where r²SCAN left them after a search in PBEsol, and corrected for its size", "program": "VASP 6.6.1, with our DFT code for the band gap and the permittivities, and pydefect 0.10.1 for the correction"}, "notes": ["Charges from +1 to −1 were calculated, in a supercell of 48 atoms whose images lie 10.0 Å apart. There, at one mean-value k-point, away from Γ, VASP relaxed ten defect structures with PBEsol, and then, with r²SCAN, the best at each charge that the defect held. A relaxation stops, often at its first step in the second functional, once it is predicted to gain under 4 meV more in the first or 8 meV in the second, and that gain is counted. One that runs out of steps may have up to 50 meV left. The size correction (after Kumagai and Oba) uses a static permittivity of 14.8 to 15.7 by axis.", "Only the nearest neighbours are listed, so longer bonds may be left out.", "The remaining notes are on the crystal's structure and ground state.", "The gap in r²SCAN is typically 20 to 30% too narrow, by our tests.", "With spin–orbit coupling a gap in r²SCAN is usually too narrow, so it needn't be nearer the real one than the gap without."], "structure": {"origin_choice": 2, "cell": {"a": 4.467, "c": 9.442}, "sites": [["Sr", "2c", 0.25, 0.25, 0.3725], ["Mg", "2a", 0.75, 0.25, 0], ["Sb", "2c", 0.25, 0.25, 0.8121], ["F", "2b", 0.75, 0.25, 0.5]], "relaxed_in": "r²SCAN", "starting_structure": "a calculated one from the Alexandria database"}, "values": {"host_band_gap_eV": 1.69, "stable_charges": [0, -1], "transition_levels": [{"charges": "0/-1", "above_valence_band_eV": 0.99, "below_conduction_band_eV": 0.7}]}, "ground_state": {"method": "r²SCAN", "program": "our DFT code", "energy_above_hull_meV_per_atom": 24, "magnetic_order": "none"}, "notes_on_the_results": {"notes": ["VASP then ran HSE06 on three of the defect's structures and on the perfect cell, with the atoms held. Those are the states that were stable in r²SCAN or might become so, and the hybrid hasn't tested any other charge. The valence-band top is the perfect cell's highest level, moved by r²SCAN's step from its k-point to the true top, and the gap of 1.7 eV is HSE06's by our DFT code. These values leave out spin–orbit coupling, which narrows the ground state's gap by 0.17 eV.", "As the Fermi level rises through the gap, the defect's charge goes from 0 to −1. (0/−1) lies 0.99 eV above the valence-band top and 0.70 eV below the conduction-band bottom. No positive state was found to be stable in the gap (though the crossing (+1/0) lies only 0.27 eV inside the valence band).", "Counting from the valence-band top, the study from r²SCAN's energies, in the same gap, has (0/−1) at 0.97 eV.", "At a charge of −1, it has 4 Mg at 2.16 Å, where Sb had 4 Mg at 2.85 Å and 4 Sr at 3.61 Å (of which 4 Sr are now 4.01 to 4.03 Å away), and lies 0.8 Å off the site. At a charge of 0, with one unpaired electron and 78% of the atoms' spin on one C, it has 4 Mg at 2.19 Å, where Sb had 4 Mg at 2.85 Å and 4 Sr at 3.61 Å (of which 4 Sr are now 4.22 Å away), and lies 1.0 Å off the site."], "on_the_method": {"known_error": "Only two deep acceptors' levels were checked, which were 0.06 and 0.13 eV deeper than measured."}}, "run_times": {"this_property": ["Our DFT code, HSE06 single point with band energies (8 atoms, 75 k-points, bands at 3 k-points): 37 s on 16 vCPUs (AMD EPYC).", "Our DFT code, r²SCAN single point with band energies (8 atoms, 147 k-points, bands at 4 k-points): 7 s on 4 vCPUs (AMD EPYC).", "Our DFT code, r²SCAN DFPT Γ-point phonons, permittivity and Born charges with their ground state (8 atoms, 72 k-points, 200-point k-mesh for the density and further k-points of its own for the field's response): 53 s on 16 vCPUs (AMD EPYC).", "pydefect, finite-size charge corrections, 11 runs: 2 to 3 s each on 4 vCPUs, summing to 25 s.", "Its runs, timed or not, include those on the perfect crystal, and the semilocal search for the defect's structures."]}}